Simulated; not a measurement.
{"series": "The cleavage of bcc crystals on (1 1 1)", "what_changes": "the crystal", "about": "These values are gathered from the members' own records, and the series may have further members that aren't given here. A pair of members is compared in the methods that have both. The methods disagree on it if two put it in opposite orders, each by more than any stated margin, and it's otherwise too close to tell if one is within that margin. Signs are counted likewise. A percentage is null where the mean size is within the margin. Agreement between methods doesn't show that they're right.", "quantities": [{"quantity": "the lowest relaxed work of separation, in J/m²", "methods_and_checks": ["The work of separation is the energy to part the crystal at a cut, per unit area, and so is the sum of the two new faces' energies. The rigid one moves the two sides apart with no atom relaxed, and the traction is its slope with the opening. r²SCAN relaxed a member in VASP 6.6.1 (a patched build), and any other functional is a single point on its structures, strained to its own lattice but for HSE06 and r²SCAN+rVV10. The main method missed its check against published measurements, most of them taken from abstracts or at second hand: Griffith's toughness was off by 64% (1.3 MPa√m) at the median of 12 measured planes of metallic crystals, and too low in 9, as plastic flow adds to the real one, and the order was right in 60% of the pairs whose measurements differ by over 30%. The plane of lowest toughness was one that is seen to cleave most readily in 36 of 47 crystals."], "members": [{"member": "Nb", "note": "From either of two starts, a single point for PBEsol's value kept under half the moments of the state that it repeats, so it may be another magnetic state's. From either of two starts, a single point for RPBE's value kept under half the moments of the state that it repeats, so it may be another magnetic state's. r²SCAN gave the host's atoms at the faces moments of up to 1.17 μB, though the crystal isn't a magnet. It tends to overstate metals' magnetism.", "r2SCAN": 5.02, "PBEsol": 5.28, "RPBE": 4.42, "r2SCAN+rVV10": 5.56}, {"member": "Mo", "r2SCAN": 6.43, "PBEsol": 6.69, "RPBE": 5.62, "r2SCAN+rVV10": 7.11}], "agreement": {"margin": 0.03, "all methods": {"on_each_member's_sign": {"agree": 2, "disagree": 0}, "on_each_pair's_order": {"agree": 1, "disagree": 0}}, "PBEsol against r2SCAN": {"on_each_member's_sign": {"agree": 2, "disagree": 0}, "on_each_pair's_order": {"agree": 1, "disagree": 0}, "mean_difference": 0.26, "mean_absolute_difference_as_percent_of_the_mean_size": 4.5, "mean_absolute_difference_in_changes_between_members_as_percent_of_their_mean_size": 0.0}, "RPBE against r2SCAN": {"on_each_member's_sign": {"agree": 2, "disagree": 0}, "on_each_pair's_order": {"agree": 1, "disagree": 0}, "mean_difference": -0.705, "mean_absolute_difference_as_percent_of_the_mean_size": 12.3, "mean_absolute_difference_in_changes_between_members_as_percent_of_their_mean_size": 14.9}, "r2SCAN+rVV10 against r2SCAN": {"on_each_member's_sign": {"agree": 2, "disagree": 0}, "on_each_pair's_order": {"agree": 1, "disagree": 0}, "mean_difference": 0.61, "mean_absolute_difference_as_percent_of_the_mean_size": 10.7, "mean_absolute_difference_in_changes_between_members_as_percent_of_their_mean_size": 9.9}}}, {"quantity": "the rigid work of separation, in J/m²", "methods_and_checks": ["The work of separation is the energy to part the crystal at a cut, per unit area, and so is the sum of the two new faces' energies. The rigid one moves the two sides apart with no atom relaxed, and the traction is its slope with the opening. r²SCAN relaxed a member in VASP 6.6.1 (a patched build), and any other functional is a single point on its structures, strained to its own lattice but for HSE06 and r²SCAN+rVV10. The main method missed its check against published measurements, most of them taken from abstracts or at second hand: Griffith's toughness was off by 64% (1.3 MPa√m) at the median of 12 measured planes of metallic crystals, and too low in 9, as plastic flow adds to the real one, and the order was right in 60% of the pairs whose measurements differ by over 30%. The plane of lowest toughness was one that is seen to cleave most readily in 36 of 47 crystals."], "members": [{"member": "Nb", "note": "From either of two starts, a single point for PBEsol's value kept under half the moments of the state that it repeats, so it may be another magnetic state's. From either of two starts, a single point for RPBE's value kept under half the moments of the state that it repeats, so it may be another magnetic state's. r²SCAN gave the host's atoms at the faces moments of up to 1.17 μB, though the crystal isn't a magnet. It tends to overstate metals' magnetism.", "r2SCAN": 5.58, "PBEsol": 5.97, "RPBE": 5.05, "r2SCAN+rVV10": 6.14}, {"member": "Mo", "r2SCAN": 7.25, "PBEsol": 7.5, "RPBE": 6.35, "r2SCAN+rVV10": 7.94}], "agreement": {"margin": 0.03, "all methods": {"on_each_member's_sign": {"agree": 2, "disagree": 0}, "on_each_pair's_order": {"agree": 1, "disagree": 0}}, "PBEsol against r2SCAN": {"on_each_member's_sign": {"agree": 2, "disagree": 0}, "on_each_pair's_order": {"agree": 1, "disagree": 0}, "mean_difference": 0.32, "mean_absolute_difference_as_percent_of_the_mean_size": 5.0, "mean_absolute_difference_in_changes_between_members_as_percent_of_their_mean_size": 8.4}, "RPBE against r2SCAN": {"on_each_member's_sign": {"agree": 2, "disagree": 0}, "on_each_pair's_order": {"agree": 1, "disagree": 0}, "mean_difference": -0.715, "mean_absolute_difference_as_percent_of_the_mean_size": 11.1, "mean_absolute_difference_in_changes_between_members_as_percent_of_their_mean_size": 22.2}, "r2SCAN+rVV10 against r2SCAN": {"on_each_member's_sign": {"agree": 2, "disagree": 0}, "on_each_pair's_order": {"agree": 1, "disagree": 0}, "mean_difference": 0.625, "mean_absolute_difference_as_percent_of_the_mean_size": 9.7, "mean_absolute_difference_in_changes_between_members_as_percent_of_their_mean_size": 7.8}}}, {"quantity": "the peak of the rigid traction, in GPa", "methods_and_checks": ["The work of separation is the energy to part the crystal at a cut, per unit area, and so is the sum of the two new faces' energies. The rigid one moves the two sides apart with no atom relaxed, and the traction is its slope with the opening. r²SCAN relaxed a member in VASP 6.6.1 (a patched build), and any other functional is a single point on its structures, strained to its own lattice but for HSE06 and r²SCAN+rVV10. The main method missed its check against published measurements, most of them taken from abstracts or at second hand: Griffith's toughness was off by 64% (1.3 MPa√m) at the median of 12 measured planes of metallic crystals, and too low in 9, as plastic flow adds to the real one, and the order was right in 60% of the pairs whose measurements differ by over 30%. The plane of lowest toughness was one that is seen to cleave most readily in 36 of 47 crystals."], "members": [{"member": "Nb", "note": "From either of two starts, a single point for PBEsol's value kept under half the moments of the state that it repeats, so it may be another magnetic state's. From either of two starts, a single point for RPBE's value kept under half the moments of the state that it repeats, so it may be another magnetic state's. r²SCAN gave the host's atoms at the faces moments of up to 1.17 μB, though the crystal isn't a magnet. It tends to overstate metals' magnetism.", "r2SCAN": 30.1, "PBEsol": 31.1, "RPBE": 27.0, "r2SCAN+rVV10": 31.4}, {"member": "Mo", "r2SCAN": 42.6, "PBEsol": 43.1, "RPBE": 37.7, "r2SCAN+rVV10": 44.4}], "agreement": {"margin": 0.3, "all methods": {"on_each_member's_sign": {"agree": 2, "disagree": 0}, "on_each_pair's_order": {"agree": 1, "disagree": 0}}, "PBEsol against r2SCAN": {"on_each_member's_sign": {"agree": 2, "disagree": 0}, "on_each_pair's_order": {"agree": 1, "disagree": 0}, "mean_difference": 0.75, "mean_absolute_difference_as_percent_of_the_mean_size": 2.1, "mean_absolute_difference_in_changes_between_members_as_percent_of_their_mean_size": 4.0}, "RPBE against r2SCAN": {"on_each_member's_sign": {"agree": 2, "disagree": 0}, "on_each_pair's_order": {"agree": 1, "disagree": 0}, "mean_difference": -4.0, "mean_absolute_difference_as_percent_of_the_mean_size": 11.0, "mean_absolute_difference_in_changes_between_members_as_percent_of_their_mean_size": 14.4}, "r2SCAN+rVV10 against r2SCAN": {"on_each_member's_sign": {"agree": 2, "disagree": 0}, "on_each_pair's_order": {"agree": 1, "disagree": 0}, "mean_difference": 1.55, "mean_absolute_difference_as_percent_of_the_mean_size": 4.3, "mean_absolute_difference_in_changes_between_members_as_percent_of_their_mean_size": 4.0}}}, {"quantity": "Griffith's toughness at its least, in MPa√m", "methods_and_checks": ["The work of separation is the energy to part the crystal at a cut, per unit area, and so is the sum of the two new faces' energies. The rigid one moves the two sides apart with no atom relaxed, and the traction is its slope with the opening. r²SCAN relaxed a member in VASP 6.6.1 (a patched build), and any other functional is a single point on its structures, strained to its own lattice but for HSE06 and r²SCAN+rVV10. The main method missed its check against published measurements, most of them taken from abstracts or at second hand: Griffith's toughness was off by 64% (1.3 MPa√m) at the median of 12 measured planes of metallic crystals, and too low in 9, as plastic flow adds to the real one, and the order was right in 60% of the pairs whose measurements differ by over 30%. The plane of lowest toughness was one that is seen to cleave most readily in 36 of 47 crystals."], "members": [{"member": "Nb", "note": "From either of two starts, a single point for PBEsol's value kept under half the moments of the state that it repeats, so it may be another magnetic state's. From either of two starts, a single point for RPBE's value kept under half the moments of the state that it repeats, so it may be another magnetic state's. r²SCAN gave the host's atoms at the faces moments of up to 1.17 μB, though the crystal isn't a magnet. It tends to overstate metals' magnetism.", "r2SCAN": 0.6}, {"member": "Mo", "r2SCAN": 1.48}]}]}